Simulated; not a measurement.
{"formula": "NaOsO3", "space_group": "Pnma", "property": "the elastic constants, and the bulk, shear and Young's moduli", "method": {"name": "small strains, starting from the crystal as relaxed in r²SCAN", "program": "VASP 6.6.1", "run_in": "r²SCAN", "as_run": ["VASP strained the relaxed crystal, in r²SCAN."], "in_general": "The cell is strained slightly along each independent direction, its atoms are relaxed, and the elastic constants are read from the stresses, in the ground state's own method and magnetic order. The moduli are Hill's means for a dense polycrystal at 0 K. They say how a perfect crystal gives at first, and nothing of when it yields or breaks. Our DFT code, VASP or ABINIT gives the forces and stresses, and our own scripts fit the constants to them. Outside our DFT code they also relax the atoms, and they correct VASP's stress for its cutoff."}, "notes": ["VASP strained the relaxed crystal, in r²SCAN."], "structure": {"cell": {"a": 5.378, "b": 7.558, "c": 5.309}, "sites": [["Na", "4c", 0.0412, 0.25, 0.4899], ["Os", "4a", 0, 0, 0], ["O", "4c", 0.486, 0.25, 0.5835], ["O", "8d", 0.2078, 0.5424, 0.7062]], "relaxed_in": "r²SCAN", "starting_structure": "a calculated one from the Materials Project"}, "values": {"bulk_modulus_in_GPa": 169, "shear_modulus_in_GPa": 100, "Young's_modulus_in_GPa": 251}, "notes_on_the_results": {"notes": ["Elastic constants in GPa (atoms relaxed under strains of about 1%, x along a and y in the plane of a and b): C₁₁ = 303, C₁₂ = 76.7, C₁₃ = 152, C₂₂ = 384, C₂₃ = 57.7, C₃₃ = 270, C₄₄ = 74.3, C₅₅ = 157, C₆₆ = 80.1.", "A polycrystal, by Hill's mean: bulk modulus 169 GPa, shear modulus 100 GPa, Young's modulus 251 GPa, Poisson's ratio 0.25."]}, "run_times": {"this_calculation": ["The learned potential PET-OMat, finite-difference Hessian to precondition DFT's relaxation, 7 runs (20 atoms): 11 to 12 s each on 4 vCPUs (AMD EPYC), summing to 81 s.", "VASP, r²SCAN relaxation in a fixed cell for the elastic constants, 7 runs (20 atoms, 240 k-points, spin-polarised): from 14 min (2 steps) to 62 min (5 steps) on 32 vCPUs, summing to 4.8 h.", "VASP, r²SCAN single point for the elastic constants (20 atoms, 240 k-points, spin-polarised): 29 min on 16 vCPUs (AMD EPYC).", "Together these used 162 vCPU-hours."]}}